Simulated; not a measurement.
{"formula": "K2Ni3Se4", "space_group": "Fddd", "property": "Bader charges", "method": {"name": "r²SCAN, with Bader's analysis of the density", "program": "our DFT code", "known_error": "In our tests on over 100 crystals, our DFT code's and VASP's mean charges of an element differed by 0.01 e in the median, and by about 0.3 e at most, in perchlorates, where our DFT code's match a calculation with all the electrons."}, "notes": ["A Bader charge is not an oxidation state: in a salt it's usually smaller, and in an alloy it also counts how the atoms share the space.", "Our own script averages the atoms' charges, and gives any maximum of the density on a bond between two like atoms of a non-metal or metalloid to those atoms."], "structure": {"origin_choice": 2, "cell": {"a": 6.006, "b": 10.458, "c": 26.767}, "sites": [["K", "16g", 0.125, 0.125, 0.5497], ["Ni", "8a", 0.125, 0.125, 0.125], ["Ni", "16g", 0.125, 0.125, 0.3743], ["Se", "32h", 0.1204, 0.2917, 0.0675]], "relaxed_in": "r²SCAN", "starting_structure": "a calculated one from the Materials Project"}, "values": {"mean_charges_e": {"K": 0.82, "Ni": 0.31, "Se": -0.64}, "mean_basin_volumes_Å3": {"K": 22.0, "Ni": 15.0, "Se": 30.3}}, "ground_state": {"method": "r²SCAN", "program": "our DFT code", "energy_above_hull_meV_per_atom": 0, "magnetic_order": "none"}, "notes_on_the_results": {"notes": ["The remaining notes are on the crystal's structure and ground state.", "At its size, the gap in r²SCAN is typically 20 to 40% too narrow, by our tests, and can be under half the real one."]}, "run_times": {"this_property": ["Our DFT code, r²SCAN single point with Bader charges (18 atoms, 96 k-points): 66 s on 4 vCPUs (AMD EPYC)."]}}